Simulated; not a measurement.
{"formula": "Ca2AsCl", "space_group": "C2/c", "property": "spin–orbit splittings at the band edges", "method": {"name": "r²SCAN with spin–orbit coupling", "program": "dft", "known_error": "In our tests on 11 semiconductors with no atom heavier than tellurium, r²SCAN's split-off energies were typically 5% under the measured ones (in Carrier and Wei, arXiv:cond-mat/0403409), while its gaps are usually too narrow, and its spin splittings have had only one test against measurement (Sakano et al., arXiv:1205.3005)."}, "notes": ["The bands, and so the gap, were made self-consistent with spin–orbit coupling, with no atom moved.", "The crystal has an inversion, which with time reversal keeps every level twofold, so no band's spins are split.", "Coordinates of k are in the reciprocal axes of the conventional cell.", "The remaining notes are on the crystal's structure and ground state.", "The gap in r²SCAN+rVV10 is typically 20 to 30% too narrow, by our tests."], "caution": "The crystal's structure or ground state is in some doubt; see the notes after the results.", "structure": {"cell": {"a": 8.301, "b": 16.575, "c": 7.323, "beta": 124.73}, "sites": [["Ca", "8f", 0.2187, 0.063, 0.2256], ["Ca", "8f", 0.2368, 0.1882, 0.7249], ["As", "4e", 0, 0.1926, 0.25], ["As", "4e", 0, 0.9325, 0.25], ["Cl", "4e", 0, 0.4443, 0.25], ["Cl", "4e", 0, 0.6808, 0.25]], "relaxed_in": "r²SCAN+rVV10", "starting_structure": "a calculated one from the Alexandria database"}, "values": {"r²SCAN_gap_without_the_coupling_eV": 1.62, "r²SCAN_gap_with_the_coupling_eV": 1.6, "valence_top_at": "Γ", "conduction_bottom_at": "zone-boundary point k = (0, 1, 0.5)", "valence_spin_splitting_meV": 0, "valence_spin_splitting_coefficient_α_eV_Å": 0, "conduction_spin_splitting_meV": 0, "conduction_spin_splitting_coefficient_α_eV_Å": 0}, "ground_state": {"method": "r²SCAN+rVV10", "program": "dft", "energy_above_hull_meV_per_atom": 10, "magnetic_order": "none"}, "notes_on_the_results": {"notes": ["Without the coupling, neither edge is a threefold level that lies clear of the other bands, so no split-off energy is given.", "The remaining notes are on the crystal's structure and ground state.", "The crystal lies 10 meV per atom above another structure of this formula, one from our own calculations in space group I4_1/amd."]}, "run_times": {"this_property": ["r²SCAN single point (16 atoms, 24 k-points): 14 s on 4 vCPUs (Intel Xeon).", "r²SCAN single point (16 atoms, 108 k-points): 15 s on 16 vCPUs (Intel Xeon).", "r²SCAN single point with band energies (16 atoms, 24 k-points, bands at 44 k-points): 19 s on 16 vCPUs (Intel Xeon).", "r²SCAN single point with band energies (16 atoms, 24 k-points, bands at 10 k-points): 20 s on 4 vCPUs (Intel Xeon).", "r²SCAN+SOC single point with band energies (16 atoms, 24 k-points, with a search for the band edges over many further k-points): 35 s on 16 vCPUs (Intel Xeon).", "Together these used 21 vCPU-minutes."]}}